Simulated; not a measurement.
{"formula": "Pb2PtPuO6", "space_group": "C2/m", "property": "Bader charges", "method": {"name": "r²SCAN+U (U = 1 eV on Pu), with Bader's analysis of the density", "program": "our DFT code", "known_error": "In our tests on over 100 crystals, our DFT code's and VASP's mean charges of an element differed by 0.01 e in the median, and by about 0.3 e at most, in perchlorates, where our DFT code's match a calculation with all the electrons."}, "notes": ["Sites are numbered by element in the order of the structure's list, and are given only where an element's atoms differ by 0.05 e or more.", "A Bader charge is not an oxidation state: in a salt it's usually smaller, and in an alloy it also counts how the atoms share the space.", "Our own script averages the atoms' charges, and gives any maximum of the density on a bond between two like atoms of a non-metal or metalloid to those atoms.", "Electrons between the atoms, as in an electride, count as an atom's unless the density has a maximum there.", "The values leave out spin–orbit coupling.", "The remaining notes are on the crystal's structure and ground state.", "r²SCAN+U can choose the wrong magnetic order, or give one to a crystal that really has none."], "caution": "The crystal's structure or ground state is in some doubt; see the notes after the results.", "values": {"mean_charges_e": {"Pb": 1.43, "Pt": 1.09, "Pu": 2.52, "O": -1.08}, "charges_of_unlike_sites_e": {"O1": -1.03, "O2": -1.1}, "mean_basin_volumes_Å3": {"Pb": 20.9, "Pt": 19.3, "Pu": 15.5, "O": 13.1}}, "structure": {"cell": {"a": 11.31, "b": 5.619, "c": 5.336, "beta": 113.8}, "sites": [["Pb", "4i", 0.2405, 0, 0.7104], ["Pt", "2a", 0, 0, 0], ["Pu", "2d", 0, 0.5, 0.5], ["O", "4i", 0.3329, 0, 0.2167], ["O", "8j", 0.0896, 0.2411, 0.284]], "relaxed_in": "r²SCAN+U (U = 1 eV on Pu)", "starting_structure": "a calculated one from the Alexandria database"}, "ground_state": {"method": "r²SCAN+U", "program": "our DFT code", "energy_above_hull_meV_per_atom": 149, "magnetic_order": "antiferromagnetic"}, "notes_on_the_results": {"notes": ["The remaining notes are on the crystal's structure and ground state.", "The ground state's moments on plutonium are the spins alone, without the orbital moments that spin–orbit coupling brings. The real moments on plutonium, and their order, may be quite different, or they may vanish.", "In its magnetic order, a distortion shifts atoms by up to 0.01 Å, which is averaged out in the structure that is given.", "The crystal comes out as a metal with its U, which suits insulators: a U favours moments, and an order of charges or orbitals that would open a gap can be missed.", "Spin–orbit coupling takes the ground state's density of states at the Fermi level from 0.11 to 0.18 per eV per atom."]}, "run_times": {"this_property": ["Our DFT code, r²SCAN+U single point with Bader charges (20 atoms, 300 k-points, spin-polarised): 4.3 min on 16 vCPUs (Intel Xeon)."]}}